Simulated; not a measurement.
{"step": "HN(CH3)2* → N(CH3)2* + H*", "face": "CoAl(110)", "about": "Part of a network of reactions for the thermal atomic layer deposition of CoAl on itself. The slab was cut from the crystal at rev-vdW-DF2's lattice (a = 2.839 Å), and is 6.2 Å thick, with its lowest 50% of atoms held and Al and Co outermost. It's the face that NiAl and RhAl have lowest in rev-vdW-DF2, and its surface energy is 5% above that of CoAl's own lowest, (210), at the middle of the film's range of chemical potentials. In rev-vdW-DF2's tests of this slab with Cl, CO and an adatom, a finer k-mesh than the energies' moved an energy of adsorption by up to 0.02 eV (0.8%), a wider cell (where the site was the same) by 0.006 eV (0.3%), and more held layers by 0.04 eV (1.9%), where the percentages are of those energies' mean size. The clean slab has no moment in rev-vdW-DF2, but r²SCAN+rVV10 has a magnetic state that is 41 meV an atom lower, which isn't used.", "method": "Plane-wave PAW DFT in our DFT code. rev-vdW-DF2 made the structures and vibrations, from starts that learned potentials proposed, and r²SCAN+rVV10, optB88-vdW and RPBE are single points on those structures. optB88-vdW is close kin to rev-vdW-DF2, so their agreement shows little, and RPBE has no dispersion, so it binds large fragments too weakly. A star marks what is adsorbed. Each fragment is alone in its cell on a clean face, where a film that grows is crowded and rough. Energies are electronic, with no zero-point energy unless they say so. The slab is Al32Co32, with its lowest 32 atoms held, in a cell of 0.91 nm² by 22.5 Å, with a dipole correction. Its k-mesh is 2×2 shifted for structures and 3×3 shifted for energies, which are extrapolated from a Gaussian smearing of 0.2 eV. Each energy had a search for lower electronic states. rev-vdW-DF2's also tested for a magnet, and the other methods have spin only where it found one. Wavenumbers are with the slab held still, so by the reduced mass the stretch of a bond to one of its atoms is too low, by up to about half where that atom is much the lighter. Reactants and products are each at their lowest found, and apart, from runs that aren't among those timed here. Free molecules and solids were relaxed in rev-vdW-DF2 too, in cells and meshes of their own, and each method has one cutoff for them and the slab. Atoms count as bonded within 1.22 times the sum of their covalent radii plus 0.1 Å, and hollows of different stacking aren't told apart.", "search": "The learned potential PET-MAD began 18 scans and 40 guesses with the bonds half made, and refined the lowest, which it also tried at 24 other places. Another learned potential climbed from 32 copies of the lowest tops. DFT tried 3 of the lowest paths, and a lower one may exist. Moves between sites and conformers are taken to be faster than the step. One calculator jumped between all these structures, which is the likely cause of any warning on its trajectory's energy.", "known_errors": ["Against 15 barriers of small molecules on Ru, Rh, Ir and NiAl, derived from measurements (three are those of functionals that match molecular beams, one of them RPBE), the mean absolute error was 0.41 eV (46% of the mean size) in rev-vdW-DF2, 0.50 (55%) in r²SCAN+rVV10, 0.35 (39%) in optB88-vdW and 0.16 (18%) in RPBE. On average rev-vdW-DF2 put the 7 from the gas 0.56 eV (77%) too low, the 5 splittings on the surface 0.29 eV (31%) too low and the 3 recombinations 0.28 eV (22%) too high. In rev-vdW-DF2, 29 differences between them of over 0.2 eV (0.87 on average) were 58% off, and 86% had the right sign. So rev-vdW-DF2 missed our pass mark (0.2 eV and 25%, with differences under 50% off and 85% right in sign). RPBE met it. Trends between faces are barely tested. No measured case had a halogen, a precursor or a large ligand, or was on Mo or a silicide.", "A random 162 steps were searched again on PET-MAD alone, about three times as hard and from another seed. In rev-vdW-DF2 its top was over 0.1 eV lower (about 14% of a typical barrier) in 24, and that much higher in 11. Only 10 of the lower ones were converged saddles that lead to the products, and those were at most 0.5 eV lower.", "As a test of the program alone, VASP made r²SCAN+rVV10 single points on the same structures for 1099 steps of smaller fragments without spin. Its barriers differed from our DFT code's by a mean 0.004 eV (0.6% of their mean size), and by at most 0.03."], "outcome": "The top is a saddle that was converged on DFT's forces, with a negative curvature along its mode. DFT relaxations from its two sides gave the structures before and after it. Those could stop at 0.05 eV/Å, so either may be a shelf and no true minimum.", "top_above_the_reactants_eV": {"rev-vdW-DF2": 0.95, "r²SCAN+rVV10": 0.98, "optB88-vdW": 1.0, "RPBE": 1.17, "range": "0.22 eV, 21% of their mean size (0.05 eV without RPBE)"}, "top_above_the_free_molecule_eV": {"rev-vdW-DF2": -0.14, "r²SCAN+rVV10": -0.31, "optB88-vdW": -0.1, "RPBE": 0.9, "range": "1.21 eV, 334% of their mean size (0.21 eV without RPBE)", "signs": "differ, but only by RPBE's"}, "reaction_energy_eV": {"rev-vdW-DF2": -0.33, "r²SCAN+rVV10": -0.4, "optB88-vdW": -0.29, "RPBE": -0.05, "range": "0.35 eV, 131% of their mean size (0.11 eV without RPBE)", "signs": "agree"}, "rates": {"about": "By transition-state theory, at kT/h over the highest in free energy of the top and the two sides, with no tunnelling, diffusion or count of equivalent paths. Where two fragments meet, a constant is per site, and is to be multiplied by both coverages. The adsorbate's atoms vibrate harmonically on a rigid slab, with imaginary modes and those under 50 cm⁻¹ raised to that, which understates the entropy of what is loosely bound.", "°C": [200, 300, 400], "forward": {"rev-vdW-DF2_zero_point_change_to_the_top_eV": -0.22, "rev-vdW-DF2_prefactor_over_the_top_at_300_°C_per_s": "7.1e+12", "log10_rate_constant_per_s": {"rev-vdW-DF2": [5.0, 6.5, 7.5], "r²SCAN+rVV10": [4.7, 6.2, 7.2], "optB88-vdW": [4.5, 6.0, 7.1], "RPBE": [2.6, 4.5, 5.8], "range": [2.4, 2.0, 1.7], "range_without_RPBE": [0.5, 0.5, 0.4]}}, "backward": {"rev-vdW-DF2_zero_point_change_to_the_top_eV": 0.0, "rev-vdW-DF2_prefactor_over_the_top_at_300_°C_per_s": "2.1e+13", "log10_rate_constant_per_s": {"rev-vdW-DF2": [-0.4, 2.0, 3.8], "r²SCAN+rVV10": [-1.4, 1.2, 3.1], "optB88-vdW": [-0.5, 2.0, 3.7], "RPBE": [0.2, 2.6, 4.2], "range": [1.6, 1.4, 1.1], "range_without_RPBE": [1.0, 0.8, 0.7]}}, "from_the_gas": {"about": "Of an ideal gas that is trapped at every collision, and then either leaves or takes this step, on 15 sites a nm².", "collisions_per_site_and_s_at_10_Pa": [12000.0, 11000.0, 10000.0], "log10_chance_per_collision": {"rev-vdW-DF2": [-1.6, -2.0, -2.2], "r²SCAN+rVV10": [-0.2, -0.7, -1.0], "optB88-vdW": [-2.1, -2.3, -2.5], "RPBE": [-12.8, -11.2, -10.0], "range": [12.6, 10.5, 9.0], "range_without_RPBE": [1.9, 1.6, 1.5]}}}, "in_rev-vdW-DF2": {"apart": {"HN(CH3)2*": "N to 1 Co", "N(CH3)2*": "N to 1 Al and 1 Co; H to 1 Co", "H*": "H to 2 Co"}, "along_the_path": {"before": {"eV_against_the_top_on_the_structures_mesh": -0.91, "parting_N5–H6_Å": 1.03, "bonded": "N to 1 Al"}, "top": {"eV_against_the_top_on_the_structures_mesh": 0.0, "parting_N5–H6_Å": 1.4, "bonded": "N to 1 Al and 1 Co; H to 1 Co"}, "after": {"eV_against_the_top_on_the_structures_mesh": -1.2, "parting_N5–H6_Å": 2.74, "bonded": "N to 1 Al and 1 Co; H to 1 Al and 2 Co; H to 1 Co"}}, "at_the_top": {"bonds_to_the_slab_Å": {"N5–Al(s)": [2.09], "N5–Co(s)": [2.17], "H6–Co(s)": [1.55]}, "own_bonds_Å": {"C1–N5": 1.48, "N5–C7": 1.48}, "bader_charge_e": -0.4, "bader_charges_e": {"C1": 0.3, "N5": -1.13, "C7": 0.29}, "work_function_eV": {"clean": 5.0, "with_it": 4.01}, "d_band_centre_of_the_bonded_atoms_when_clean_eV": -0.72, "largest_move_of_a_slab_atom_Å": 0.14, "wavenumbers_cm-1": "1044i 101 109 128 139 218 249 274 412 481 666 866 993 1062 1099 1114 1170 1341 1385 1409 1416 1421 1436 1829 2718 2909 2914 2980 2986 2998", "structure_Å": "C1 0.00 0.00 2.75; H2 -0.45 0.76 3.42; H3 0.89 0.44 2.28; H4 0.32 -0.87 3.35; N5 -0.98 -0.45 1.73; H6 -1.62 0.76 1.42; C7 -2.11 -1.08 2.45; H8 -1.74 -1.95 3.02; H9 -2.60 -0.37 3.13; H10 -2.89 -1.45 1.74; Al(s) -0.36 -1.61 0.11; Co(s) -1.31 0.68 -0.09"}}, "notes": ["No barrier was sought between the gas and its adsorbed state."], "run_times": ["a search for a fragment's poses with the learned potential PET-MAD (74 atoms): 517 s on 16 vCPUs (AMD EPYC).", "a search for a step's saddles with the learned potential PET-MAD (74 atoms): 603 s on 16 vCPUs (AMD EPYC).", "rev-vdW-DF2 search for a saddle and its ends in our DFT code, with the learned potential PET-MAD choosing the steps (74 atoms): 804 s on 16 vCPUs (AMD EPYC).", "rev-vdW-DF2 relaxation of a slab in our DFT code (64 atoms): 17 s on 16 vCPUs (AMD EPYC).", "rev-vdW-DF2 single point on a slab in our DFT code, with a search for lower electronic states, 3 runs (64 to 74 atoms): 11 to 318 s each on 16 vCPUs (AMD EPYC).", "r²SCAN+rVV10 single point on a slab in our DFT code, with a search for lower electronic states, 2 runs (64 to 74 atoms): 62 to 114 s each on 16 vCPUs (AMD EPYC).", "optB88-vdW single point on a slab in our DFT code, with a search for lower electronic states, 2 runs (64 to 74 atoms): 23 to 25 s each on 16 vCPUs (AMD EPYC).", "RPBE single point on a slab in our DFT code, with a search for lower electronic states, 2 runs (64 to 74 atoms): 15 to 19 s each on 16 vCPUs (AMD EPYC).", "searches for saddles and their ends with a learned potential, and not DFT (74 atoms): 5 s on one shared H100.", "rev-vdW-DF2 force constants of an adsorbate by finite differences in our DFT code, 2 runs (74 atoms): 319 to 416 s each on 16 vCPUs (AMD EPYC)."]}